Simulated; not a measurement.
{"formula": "Ag3GaAl6", "space_group": "P-3m1", "property": "electric field gradients and quadrupole couplings", "method": {"name": "r²SCAN", "program": "dft", "known_error": "In our tests on 74 crystals, 83 quadrupole couplings of various elements lay typically 10% from the measured ones, and within 25% four times in five, though small ones can be far off."}, "notes": ["The gradients are for atoms at rest. Vzz is the tensor's principal value of largest size. A coupling is the size of eQVzz/h, for the isotope's tabulated quadrupole moment Q (Stone, IAEA, INDC(NDS)-0833, 2021). A site's number counts its element's sites in the structure's order."], "caution": "Some of these results are doubtful; see the notes after them.", "structure": {"cell": {"a": 2.917, "c": 22.348}, "sites": [["Ag", "1a", 0, 0, 0], ["Ag", "2c", 0, 0, 0.2966], ["Ga", "1b", 0, 0, 0.5], ["Al", "2d", "1/3", "2/3", 0.0985], ["Al", "2d", "1/3", "2/3", 0.3983], ["Al", "2d", "1/3", "2/3", 0.8021]], "relaxed_in": "r²SCAN", "starting_structure": "a calculated one from the Alexandria database"}, "values": {"sites": {"Ag1": {"Vzz_1e21_V_per_m2": -1.19, "asymmetry": 0.0}, "Ag2": {"Vzz_1e21_V_per_m2": -0.22, "asymmetry": 0.0}, "Ga": {"Vzz_1e21_V_per_m2": -2.91, "asymmetry": 0.0, "isotope": "69Ga", "quadrupole_coupling_size_MHz": 12.0, "highest_NQR_line_MHz": 6.02}, "Al1": {"Vzz_1e21_V_per_m2": -0.92, "asymmetry": 0.0, "Vzz_axis": "along c", "isotope": "27Al", "quadrupole_coupling_size_MHz": 3.26, "highest_NQR_line_MHz": 0.977}, "Al2": {"Vzz_1e21_V_per_m2": -0.28, "asymmetry": 0.0, "Vzz_axis": "along c", "isotope": "27Al", "quadrupole_coupling_size_MHz": 0.977, "highest_NQR_line_MHz": 0.293}, "Al3": {"Vzz_1e21_V_per_m2": -0.82, "asymmetry": 0.0, "Vzz_axis": "along c", "isotope": "27Al", "quadrupole_coupling_size_MHz": 2.9, "highest_NQR_line_MHz": 0.871}}}, "ground_state": {"method": "r²SCAN", "program": "dft", "energy_above_hull_meV_per_atom": 44, "magnetic_order": "none"}, "notes_on_the_results": {"notes": ["At Al2, a coarser mesh of k-points changes the gradient by 6%.", "By Löwdin's projections, Al1's p orbital along the axis of Vzz holds 0.84 electrons, and the two across it 0.71 each on average; Al2's p orbital along the axis of Vzz holds 0.80 electrons, and the two across it 0.68 each on average; Al3's p orbital along the axis of Vzz holds 0.83 electrons, and the two across it 0.71 each on average. These counts move charge from anions to cations, so they compare only between sites with like neighbours, and to about 0.03 electron. In our tests an imbalance of under 0.2 electron followed the gradient poorly.", "At Ag1, Ag2 and Ga, a coarser mesh of k-points may change the gradient by up to a quarter, or by 0.04 × 10²¹ V/m² where it is small."]}, "run_times": {"this_property": ["r²SCAN single point with electric field gradients, 2 runs (10 atoms): 9 s (1,452 k-points) and 13 s (3,136 k-points) on 16 vCPUs (AMD EPYC).", "r²SCAN single point (10 atoms, 867 k-points): 27 s on 4 vCPUs (AMD EPYC).", "Together these used 7.7 vCPU-minutes."]}}